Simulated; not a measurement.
{"formula": "Ba5CaAu4", "space_group": "C2/m", "property": "relaxed structure and formation energy", "method": {"name": "r²SCAN", "program": "dft", "known_error": "On alloys and other crystals with few anions or none in our tests, it missed measured formation enthalpies by 0.05 eV per atom and volumes by 1.5% on average. Its competing phases and elements may have used any of our builds. Put on one zero, their energies agreed within 0.13 meV per atom in nine of ten, but about one magnetic run in fifty ended in another state."}, "notes": ["A learned potential took the relaxation's first steps, and DFT finished it. No distortion of lower symmetry was looked for, except any that an order of spins or orbitals brings, so the crystal may be unstable against one.", "The values with spin–orbit coupling rest on a further run, with no atom moved. All the others leave it out.", "The hull is built from a list of measured and predicted phases of these elements, in the same method. Most of those were relaxed by a learned potential and then loosely by DFT, which in a few left the potential's cell as it was.", "In our tests the cohesive energies of 22 transition metals missed by 0.4 eV per atom on average, and a compound carries its elements' errors in proportion.", "The states at the Fermi level are averaged over about 0.1 eV.", "A label such as Ba1 counts that element's sites, in the structure's order.", "The formation energy is relative to bcc Ba, fcc Ca and fcc Au.", "Our list of phases has no other structure of this formula, so none was compared."], "values": {"formation_energy_eV_per_atom": -0.618, "energy_above_hull_meV_per_atom": 57, "cohesive_energy_eV_per_atom": 3.21, "band_gap_eV": 0.0, "states_at_fermi_level_per_eV_per_atom": 0.65, "unenhanced_sommerfeld_coefficient_mJ_per_K2_per_mol_of_atoms": 1.54, "density_g_per_cm3": 6.03, "volume_Å3_per_atom": 41.69, "magnetic_order": "none", "formation_energy_with_spin_orbit_eV_per_atom": -0.612, "band_gap_with_spin_orbit_eV": 0.0, "states_at_fermi_level_with_spin_orbit_per_eV_per_atom": 0.64, "dimensions_of_bonding": 3, "is_polar": false, "nearest_neighbours_Å": {"Ca–Au": 3.15, "Ba–Au": 3.18}, "neighbours": {"Ba1": "4 Au at 3.38 Å [square, angles 87 to 93°]", "Ba2": "4 Au (2 at 3.22, 1 at 3.23 and 1 at 3.37 Å)", "Ba3": "3 Au (1 at 3.18 and 2 at 3.19 Å)", "Ca": "6 Au at 3.15 Å [octahedron, angles 85 to 95°]", "Au1": "1 Ca at 3.15 Å and 5 Ba (2 at 3.19, 2 at 3.22 and 1 at 3.37 Å)", "Au2": "2 Ca at 3.15 Å and 4 Ba (1 at 3.18, 1 at 3.23 and 2 at 3.38 Å)"}, "lowest_mixture_of_other_formulas": [{"formula": "Ba3Au2", "space_group": "R-3", "share_of_atoms": 0.5, "formation_energy_eV_per_atom": -0.657, "structure_is_from": "the Materials Project"}, {"formula": "Ba2Ca3Au4", "space_group": "P2_1/c", "share_of_atoms": 0.3, "formation_energy_eV_per_atom": -0.783, "structure_is_from": "Alexandria"}, {"formula": "Ba2Au", "space_group": "Fd-3m", "share_of_atoms": 0.2, "formation_energy_eV_per_atom": -0.562, "structure_is_from": "Alexandria"}], "energy_above_that_mixture_meV_per_atom": 57}, "structure": {"cell": {"a": 20.142, "b": 4.647, "c": 9.174, "beta": 103.82}, "sites": [["Ba", "2a", 0, 0, 0], ["Ba", "4i", 0.3332, 0, 0.6548], ["Ba", "4i", 0.339, 0, 0.1765], ["Ca", "2c", 0, 0, 0.5], ["Au", "4i", 0.1609, 0, 0.585], ["Au", "4i", 0.4982, 0, 0.7314]], "relaxed_in": "r²SCAN", "before_relaxation": {"source": "a calculated one from the Alexandria database", "space_group": "C2/m", "cell": {"a": 20.299, "b": 4.694, "c": 9.174, "beta": 104.03}, "sites": [["Ba", "2a", 0, 0, 0], ["Ba", "4i", 0.3323, 0, 0.6563], ["Ba", "4i", 0.3381, 0, 0.1719], ["Ca", "2c", 0, 0, 0.5], ["Au", "4i", 0.1609, 0, 0.5863], ["Au", "4i", 0.4984, 0, 0.7307]]}}, "notes_on_the_results": {"notes": ["No lower state came from starting with parallel spins."]}, "run_times": {"relaxation_and_ground_state": ["The learned potential PET-MAD, first guess at the structure, which DFT may not use (10 atoms): 14 s on 4 vCPUs (AMD EPYC).", "r²SCAN single point, 2 runs (10 atoms): 16 s (96 k-points, light settings) and 50 s (24 k-points, spin-polarised) on 4 vCPUs (AMD EPYC).", "r²SCAN single point, 2 runs (10 atoms, 96 k-points, spin-polarised, light settings): 15 to 17 s each on 16 vCPUs (AMD EPYC).", "r²SCAN relaxation, 2 runs (10 atoms): 18 s (96 k-points, 5 steps) and 22 s (240 k-points, 3 steps) on 16 vCPUs (AMD EPYC).", "r²SCAN single point with band energies (10 atoms, 135 k-points, bands at 178 k-points): 21 s on 16 vCPUs (AMD EPYC).", "r²SCAN single point with density of states (10 atoms, 80 k-points, 640-point k-mesh for the density of states): 27 s on 16 vCPUs (AMD EPYC).", "r²SCAN+SOC single point with density of states (10 atoms, 80 k-points, 640-point k-mesh for the density of states): 75 s on 16 vCPUs (AMD EPYC).", "Together these used 57 vCPU-minutes."]}}